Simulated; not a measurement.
{"formula": "LaCuAl2", "space_group": "Cmcm", "property": "relaxed structure and formation energy", "method": {"name": "r²SCAN", "program": "dft", "known_error": "On alloys and other crystals with few anions or none in our tests, it missed measured formation enthalpies by 0.05 eV per atom and volumes by 1.5% on average. Its competing phases and elements may have used any of our builds. Put on one zero, their energies agreed within 0.13 meV per atom in nine of ten, but about one magnetic run in fifty ended in another state."}, "notes": ["A learned potential took the relaxation's first steps, and DFT finished it. No distortion of lower symmetry was looked for, except any that an order of spins or orbitals brings, so the crystal may be unstable against one.", "The hull is built from a list of measured and predicted phases of these elements, in the same method. Most of those were relaxed by a learned potential and then loosely by DFT, which in a few left the potential's cell as it was.", "In our tests the cohesive energies of 22 transition metals missed by 0.4 eV per atom on average, and a compound carries its elements' errors in proportion.", "The states at the Fermi level are averaged over about 0.1 eV.", "A label such as Al1 counts that element's sites, in the structure's order.", "The formation energy is relative to double hcp La, fcc Cu and fcc Al.", "Our list of phases has no other structure of this formula, so none was compared."], "structure": {"cell": {"a": 4.311, "b": 17.874, "c": 4.365}, "sites": [["La", "4c", 0, 0.1103, 0.25], ["Cu", "4c", 0, 0.3227, 0.25], ["Al", "4c", 0, 0.46, 0.25], ["Al", "4c", 0, 0.7503, 0.25]], "relaxed_in": "r²SCAN", "before_relaxation": {"source": "a calculated one from the Alexandria database", "space_group": "Cmcm", "cell": {"a": 4.275, "b": 18.007, "c": 4.392}, "sites": [["La", "4c", 0, 0.1102, 0.25], ["Cu", "4c", 0, 0.3236, 0.25], ["Al", "4c", 0, 0.4608, 0.25], ["Al", "4c", 0, 0.7504, 0.25]]}}, "values": {"formation_energy_eV_per_atom": -0.462, "energy_above_hull_meV_per_atom": 18, "cohesive_energy_eV_per_atom": 4.21, "band_gap_eV": 0.0, "states_at_fermi_level_per_eV_per_atom": 0.62, "unenhanced_sommerfeld_coefficient_mJ_per_K2_per_mol_of_atoms": 1.47, "density_g_per_cm3": 5.06, "volume_Å3_per_atom": 21.02, "magnetic_order": "none", "dimensions_of_bonding": 3, "is_polar": false, "nearest_neighbours_Å": {"Cu–Al": 2.45, "La–Cu": 3.29}, "neighbours": {"La": "4 Cu at 3.29 Å and 10 Al (2 at 3.30, 6 at 3.31 and 2 at 3.45 Å)", "Cu": "5 Al (1 at 2.45, 2 at 2.51 and 2 at 2.54 Å) and 4 La at 3.29 Å", "Al1": "1 Cu at 2.45 Å, 2 Al at 2.61 Å and 6 La (4 at 3.31 and 2 at 3.45 Å)", "Al2": "4 Cu (2 at 2.51 and 2 at 2.54 Å), 4 Al at 3.07 Å and 4 La (2 at 3.30 and 2 at 3.31 Å)"}, "lowest_mixture_of_other_formulas": [{"formula": "La2Cu5Al5", "space_group": "Pmmm", "share_of_atoms": 0.429, "formation_energy_eV_per_atom": -0.451, "structure_is_from": "Alexandria"}, {"formula": "La3Cu2Al7", "space_group": "R-3m", "share_of_atoms": 0.429, "formation_energy_eV_per_atom": -0.514, "structure_is_by_analogy": true}, {"formula": "LaAl", "space_group": "Cmcm", "share_of_atoms": 0.143, "formation_energy_eV_per_atom": -0.466, "structure_is_from": "the Materials Project"}], "energy_above_that_mixture_meV_per_atom": 18}, "notes_on_the_results": {"notes": ["The relaxed crystal is itself among the listed phases, one from Alexandria.", "No lower state came from starting with parallel or opposed spins."]}, "run_times": {"relaxation_and_ground_state": ["The learned potential PET-MAD, first guess at the structure, which DFT may not use (8 atoms): 17 s on 4 vCPUs (AMD EPYC).", "r²SCAN single point, 9 runs (8 atoms): from 8 s (216 k-points, light settings) to 23 s (216 k-points, spin-polarised, light settings) on 4 vCPUs (AMD EPYC), summing to 2.3 min.", "r²SCAN single point, 4 runs (16 atoms, spin-polarised, light settings): from 13 s (100 k-points) to 34 s (144 k-points) on 16 vCPUs (AMD EPYC), summing to 80 s.", "r²SCAN relaxation (8 atoms, 280 k-points, 6 steps): 9 s on 16 vCPUs (AMD EPYC).", "r²SCAN single point with band energies (8 atoms, 270 k-points, bands at 238 k-points): 9 s on 16 vCPUs (AMD EPYC).", "Together these used 36 vCPU-minutes."]}}